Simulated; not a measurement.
{"material": "amorphous Ta₅₁Ba₂₅Si₁₇Zr₇ oxide", "family": "optical oxide films and glasses", "design": {"base": "Ta", "second": "Si", "second_percent": 17, "third": "Ba", "third_percent": 25, "fourth": "Zr", "fourth_percent": 7}, "nominal_atomic_percent": {"Ba": 8.32, "O": 66.72, "Si": 5.66, "Ta": 16.97, "Zr": 2.33}, "method": "One cell of this glass, which learned potentials quenched from the melt and DFT then relaxed. One cell's values scatter about the glass's. Springs kept the hot anions from pairing. So fast a quench leaves more disorder than a real glass has, and the composition may really crystallise or unmix. VASP then calculated the cells in r²SCAN+rVV10 at one k-point, without spin. A learned potential proposes how the ions follow a strain or a field, and directions in which it slides are pinned. That can leave one cell's modulus a fifth too high. The moduli are Voigt's averages, an upper bound. Neighbours are counted within 1.32 times the cation's usual distance to its three nearest anions, and their means are over the cations. The mean bond length averages each kind of bond's median. The formation energy is from the elements' crystals and molecules, with no correction. The electrons' responses are plain r²SCAN's. The spectrum is of independent electrons on a finer mesh, with the empty bands raised by HSE06's shift. Tauc's line is fitted where α is 30,000 to 200,000 per cm, and no gap is given where it ends well below the cells' lowest transitions. The index is at 633 nm, from ε∞ in a finite field, with that spectrum's dispersion.", "check_against_measurements": {"summary": "Against measurements on dense films and bulk glasses of oxides and oxynitrides, this method's mean error, and its root-mean-square error in a change, were: density 1% low and 5% (45 cases); Young's modulus 18% low and 21% (29 cases); index 1% high and 3% (34 cases); dielectric constant κ 3% low and 37% (76 cases); Tauc gap 13% low and 23% (31 cases, and 1 with no value). Over amorphous materials of all sorts, they were 1% high and 2% for 50 bond lengths, and 1% high and 13% for 53 coordination numbers. No formation energy or thermal conductivity was compared.", "properties": {"density": {"bar": "met", "least_change_taken_as_resolved": "12%"}, "Young's modulus": {"bar": "missed, with an error in a change of 21% (23% among films), against a bar of 11% and 64% for predicting no change", "least_change_taken_as_resolved": "26%"}, "refractive index": {"bar": "missed, with an error in a change of 4.1% among films, against a bar of 3.5% and 19% for predicting no change", "least_change_taken_as_resolved": "7%"}, "dielectric constant κ": {"bar": "missed, with an error in a change of 37% (45% among films), against a bar of 15% and 90% for predicting no change", "least_change_taken_as_resolved": "57%"}, "Tauc gap": {"bar": "missed, with an error in a change of 23%, against a bar of 9% and 39% for predicting no change", "least_change_taken_as_resolved": "26%"}, "mean bond length": {"bar": "missed, with an error in a change of 2.7% among films, against a bar of 2% and 22% for predicting no change", "least_change_taken_as_resolved": "4%"}, "mean coordination number": {"bar": "missed, with an error in a change of 13% (15% among films), against a bar of 10% and 69% for predicting no change", "least_change_taken_as_resolved": "17%"}}}, "atoms_in_the_cell": {"Ba": 8, "O": 66, "Si": 6, "Ta": 16, "Zr": 3}, "density_g_per_cm3": 6.248, "youngs_modulus_gpa": 68.637, "mean_coordination": 6.152, "mean_bond_length_angstrom": 2.225, "formation_energy_ev_per_atom": -3.188, "static_dielectric_constant": 13.849, "refractive_index": 1.922, "tauc_gap_ev": 4.988, "bulk_modulus_gpa": 65.986, "shear_modulus_gpa": 25.869, "electronic_dielectric_constant": 3.579, "hse06_gap_between_levels_at_gamma_ev": 4.882, "failures": [], "structure_from_the_learned_potential": {"cubic_cell_side_angstrom": 11.443, "positions_angstrom": {"Ba": [[8.821, 10.408, 2.954], [7.964, 7.066, 5.794], [10.514, 1.544, 6.121], [6.345, 9.293, 10.717], [3.911, 3.842, 4.165], [10.101, 8.212, 9.294], [3.163, 5.871, 0.494], [1.942, 10.559, 4.227]], "O": [[2.876, 3.5, 1.666], [10.189, 3.609, 7.833], [6.498, 9.642, 1.933], [8.059, 1.085, 7.476], [11.097, 10.091, 0.675], [4.643, 9.198, 4.325], [1.77, 5.337, 6.852], [9.326, 0.41, 10.968], [4.579, 0.273, 5.782], [6.295, 2.514, 5.448], [4.698, 9.077, 8.276], [2.373, 1.277, 11.125], [8.786, 3.59, 4.592], [2.848, 7.446, 7.775], [8.49, 10.165, 9.052], [3.099, 11.39, 8.569], [1.597, 10.217, 10.275], [10.088, 4.94, 10.103], [2.613, 1.537, 3.558], [7.063, 4.571, 9.76], [10.604, 6.205, 4.292], [4.305, 8.51, 1.124], [4.507, 5.208, 7.12], [9.672, 1.75, 2.124], [8.659, 5.667, 2.252], [8.153, 6.74, 11.009], [5.063, 2.442, 10.989], [8.538, 6.29, 8.261], [8.825, 2.512, 9.707], [2.596, 10.821, 1.632], [6.97, 7.472, 3.313], [5.277, 1.143, 8.025], [1.652, 0.725, 6.353], [7.21, 1.67, 0.883], [5.993, 6.938, 9.464], [1.28, 4.004, 9.156], [0.899, 7.921, 5.078], [11.049, 4.991, 1.532], [3.226, 8.325, 10.118], [9.71, 8.668, 4.835], [6.493, 0.402, 10.018], [0.047, 1.302, 9.151], [5.911, 5.889, 0.434], [3.333, 2.436, 8.782], [10.945, 2.565, 11.311], [11.362, 2.972, 3.67], [5.399, 7.545, 6.434], [11.21, 8.436, 2.758], [2.992, 9.703, 6.578], [0.917, 8.796, 8.02], [8.586, 3.996, 0.513], [1.605, 8.246, 0.908], [3.168, 3.009, 6.437], [4.694, 1.297, 1.787], [10.574, 7.454, 0.391], [5.856, 3.64, 1.988], [0.723, 1.228, 1.653], [11.011, 0.329, 3.888], [4.255, 10.829, 10.806], [6.569, 4.927, 4.47], [3.624, 5.431, 9.354], [4.724, 6.455, 2.733], [7.813, 0.386, 4.871], [6.541, 10.193, 6.525], [10.863, 6.763, 7.273], [7.652, 4.229, 6.838]], "Si": [[11.14, 1.562, 2.872], [7.325, 3.758, 5.295], [0.042, 8.599, 1.146], [5.722, 2.311, 1.065], [6.78, 5.964, 10.538], [10.905, 7.818, 4.241]], "Ta": [[8.193, 0.506, 9.344], [8.53, 4.515, 8.51], [4.466, 1.056, 9.79], [3.298, 1.161, 6.977], [2.908, 4.224, 8.025], [1.087, 7.154, 6.835], [5.424, 8.406, 2.783], [11.108, 3.131, 9.472], [2.97, 9.599, 0.3], [2.778, 1.668, 1.731], [8.984, 2.182, 0.369], [6.643, 0.705, 6.197], [4.586, 6.787, 8.135], [4.852, 9.397, 6.302], [9.658, 5.656, 0.452], [2.652, 9.434, 8.652]], "Zr": [[10.131, 4.569, 3.326], [6.522, 5.531, 2.442], [0.553, 0.45, 11.066]]}}, "structure_relaxed_by_dft": {"cubic_cell_side_angstrom": 11.344, "positions_angstrom": {"Ba": [[8.713, 10.366, 2.926], [7.864, 7.003, 5.746], [10.379, 1.446, 6.114], [6.362, 9.225, 10.646], [3.799, 3.97, 4.142], [10.009, 8.098, 9.177], [3.092, 5.771, 0.46], [1.881, 10.412, 4.176]], "O": [[2.906, 3.445, 1.654], [10.099, 3.58, 7.74], [6.408, 9.602, 1.915], [7.962, 1.135, 7.467], [11.011, 10.048, 0.67], [4.524, 9.088, 4.254], [1.779, 5.246, 6.679], [9.284, 0.449, 10.96], [4.565, 0.189, 5.704], [6.181, 2.463, 5.368], [4.636, 8.986, 8.172], [2.387, 1.244, 11.02], [8.694, 3.513, 4.56], [2.768, 7.372, 7.675], [8.481, 10.105, 8.974], [3.051, 11.289, 8.501], [1.566, 10.096, 10.172], [10.007, 4.908, 10.027], [2.597, 1.494, 3.567], [6.94, 4.508, 9.645], [10.454, 6.158, 4.266], [4.287, 8.364, 1.039], [4.48, 5.17, 7.041], [9.666, 2.036, 2.198], [8.605, 5.628, 2.258], [8.059, 6.693, 10.929], [5.056, 2.405, 10.943], [8.423, 6.243, 8.193], [8.767, 2.529, 9.658], [2.592, 10.694, 1.619], [6.917, 7.417, 3.245], [5.249, 1.079, 7.928], [1.606, 0.704, 6.292], [7.21, 1.606, 0.971], [5.953, 6.924, 9.393], [1.305, 4.021, 9.057], [0.898, 7.844, 4.965], [10.969, 4.933, 1.534], [3.187, 8.204, 9.979], [9.613, 8.646, 4.849], [6.463, 0.417, 9.961], [0.02, 1.29, 9.05], [5.818, 5.79, 0.425], [3.337, 2.417, 8.691], [10.891, 2.575, 11.219], [0.068, 2.985, 3.761], [5.321, 7.469, 6.352], [11.037, 8.402, 2.729], [2.933, 9.641, 6.496], [0.84, 8.73, 7.866], [8.393, 4.021, 0.49], [1.579, 8.149, 0.914], [3.185, 2.949, 6.344], [4.701, 1.183, 1.808], [10.451, 7.421, 0.375], [5.824, 3.557, 2.052], [0.74, 1.244, 1.649], [10.898, 0.341, 3.834], [4.24, 10.703, 10.695], [6.492, 4.898, 4.427], [3.625, 5.404, 9.269], [4.661, 6.376, 2.723], [7.867, 0.433, 4.889], [6.54, 10.066, 6.431], [10.749, 6.621, 7.191], [7.537, 4.169, 6.775]], "Si": [[11.117, 1.621, 2.903], [7.222, 3.7, 5.232], [0.025, 8.548, 1.136], [5.71, 2.238, 1.118], [6.702, 5.899, 10.439], [10.762, 7.763, 4.205]], "Ta": [[8.169, 0.536, 9.307], [8.43, 4.458, 8.422], [4.439, 1.043, 9.721], [3.274, 1.112, 6.887], [2.941, 4.191, 7.896], [1.055, 7.05, 6.709], [5.342, 8.319, 2.726], [11.038, 3.151, 9.375], [2.942, 9.484, 0.263], [2.803, 1.61, 1.744], [8.934, 2.243, 0.414], [6.596, 0.688, 6.156], [4.53, 6.782, 8.096], [4.808, 9.333, 6.203], [9.571, 5.631, 0.48], [2.567, 9.346, 8.526]], "Zr": [[10.065, 4.463, 3.338], [6.477, 5.46, 2.399], [0.53, 0.467, 10.972]]}}, "run_times": ["melt and quench on the learned potential PET-MAD-S 1.6 (with VASP's single points, to correct its pressure), 6 runs (96 to 103 atoms): 7,665 to 8,490 s each on 4 vCPUs (AMD EPYC).", "r²SCAN+rVV10 relaxation in VASP, 6 runs (96 to 103 atoms): 441 to 2,565 s each on 16 vCPUs (AMD EPYC).", "r²SCAN response to a field in VASP, 4 runs (96 to 103 atoms): 2,294 to 2,976 s each on 16 vCPUs (AMD EPYC).", "r²SCAN+rVV10 force constants in VASP, 4 runs (96 to 103 atoms): 744 to 1,213 s each on 16 vCPUs (AMD EPYC).", "r²SCAN+rVV10 elastic constants in VASP, 6 runs (96 to 103 atoms): 1,038 to 4,842 s each on 16 vCPUs (AMD EPYC, Intel Xeon).", "HSE06 levels in VASP, 4 runs (96 to 103 atoms): 330 to 444 s each on 16 vCPUs (AMD EPYC).", "r²SCAN optical spectrum in VASP, 4 runs (96 to 103 atoms): 500 to 1,255 s each on 16 vCPUs (AMD EPYC)."]}